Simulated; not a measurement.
{"stack_from_the_bottom_up": "Ti-terminated TiN(111) | Mo(110)", "subject": "The electrical resistance and the adhesion of a clean, sharp join of two conductors, as at the floor of a via in a chip's wiring.", "series": ["Sharp joins of Mo and TiN (what changes is their faces or their orientation, and with those the strains of the match)", "Sharp joins with Ti-terminated TiN(111) (what changes is the other conductor, and with it the match of the lattices)", "Sharp joins with Mo(110) (what changes is the other conductor, and with it the match of the lattices)"], "method": {"structure": "Plane-wave PAW r²SCAN in our DFT code, at 0 K, with a smooth cutoff centred on 510 eV and no spin–orbit coupling. The slab has 131 atoms and 70 Å², with vacuum beyond it and a dipole correction. Its crystals share one plane lattice, at which each bulk was relaxed along the normal. Each lead's outer planes keep that bulk's spacing, and the upper ones move as one block. The rest was relaxed with 12 k-points in the plane and 0.2 eV of Gaussian smearing, with spin. The candidate forms were ranked without spin, and only the lowest few were tried with it.", "search": "The learned potentials PET-MAD-XS and PET-MAD proposed forms, in 360 relaxations and short anneals. Those varied each crystal's translation and twin, and the number of each lead's atoms at its face (by whole formula units), which come from or go to its bulk. 2 of 2 independent searches ended within 0.01 J/m² of PET-MAD's lowest. r²SCAN relaxed 1 form, and the lowest that kept both leads' crystals whole is given. The faces, their terminations and orientation, and the repeat were chosen, and not searched. The interfaces were kept sharp, so mixing and reaction weren't tried.", "resistance": "Landauer transmission at zero bias between two semi-infinite perfect crystals, from plane-wave PAW DFT in our DFT code, in r²SCAN, PBEsol and LAK (the meta-GGA of Lebeda, Aschebrock and Kümmel), all on one structure. The junction's potential comes from a slab of 253 atoms, with about 15 Å or more of each crystal, k-points that span 38 Å or more, a Gaussian smearing of 0.1 eV and no search for lower electronic states. Each crystal's potential comes from a bulk run of its own. The plane waves fade out smoothly around 510 eV in r²SCAN, 480 eV in PBEsol and 570 eV in LAK. The conductance per area, G, is averaged over the electrons' energies at 300 K, with the atoms at rest, and is summed over 74 inequivalent k-points in r²SCAN, on a fixed mesh of 18×8. With G₁ and G₂ the perfect crystals' ballistic conductances, the specific resistance is 1/G − (1/G₁ + 1/G₂)/2, a formula that takes the arriving electrons' directions to be randomised. 1 fΩ m² is 10⁻¹⁵ Ω m².", "adhesion": "The work of adhesion parts two materials. A bare lead is left with a perfect, pure face, for which any atoms come from or go to its bulk. Each half keeps the stack's plane lattice, and was shaken and relaxed by r²SCAN, with no search for reconstructions. The energies are single points with 26 k-points and 0.15 eV of smearing, extrapolated to none, each with a search for lower electronic states, which tries other magnetic orders in r²SCAN only. PBEsol and RPBE use r²SCAN's structures, scaled evenly to their own mean volume of the two leads."}, "checks_and_errors": {"resistance": "This method missed its lab check. On sharp joins of 27 pairs of elemental metals, the main method differed from the resistances measured in cold, mostly sputtered multilayers by a factor of 1.8 on average, with 16 too high, and several off by over threefold. A magnet counted by a quarter of the sum of its two spins' resistances. Without the 4 pairs that mix most in those samples the mean factor was 1.6. Where two pairs' measurements differ by over 75%, it ordered them rightly 83% of the time. Through a layer of h-BN it was many orders of magnitude under the one measurement, whose transferred sheet may not have been in clean contact. We found no usable measurement for a conducting liner, a residue or a compound's join. As a second code, SIESTA with TBtrans repeated 88 of our smaller junctions in PBEsol, on the same structures and by the same formula. Of those, 53 had a liner or residue, and 81 were drawn at random. It gave no result on 2 more. It hadn't finished 2 more. Our DFT code's whole resistance differed from SIESTA's by a median 1.9%, and by at most 17%.", "adhesion": "Works of adhesion missed our lab check, on 12 similar pairs, nearly all with Cu. Clean cells at 0 K differed from the measurements, most of which were made hot, by 99% of their size on average (10 too high).", "our_tests_of_these_stacks": "In 12 stacks, longer leads with refined k-points moved the resistance by under 4%, but by 9% through graphene. In eight, denser k-points moved the work by under 1%. Relaxing 4 Å more of each lead moved the work by up to 3%, and the resistance by up to 4% in six joins and by 5, 9 and 21% through three crystalline films. In 12 joins drawn at random, a search of twice the effort from another seed found a form over 0.01 J/m² lower once, by 0.02 J/m². Another orientation can change both values far more. ", "limits": "A real join is often rough, mixed or contaminated. A small repeat has no widely spaced misfit dislocations, and fixes the crystals' orientation and strain."}, "layers_in_r²SCAN": {"lower TiN": {"crystal": "rock salt", "surface_cells": 9, "principal_strains_in_the_plane_percent": [0.7, -0.4], "strain_along_the_normal_percent": -0.1}, "upper Mo": {"crystal": "bcc", "surface_cells": 10, "principal_strains_in_the_plane_percent": [0.4, -0.6], "strain_along_the_normal_percent": 0.2, "least_angle_between_its_closest_rows_of_metal_atoms_and_those_of_the_crystal_below_deg": 0}, "atoms_added_to_the_lower_and_the_upper_lead's_perfect_face": [0, 0]}, "resistance": {"by_method": {"r²SCAN": {"specific_resistance_fOhm_m2": 1.47, "conductance_per_fOhm_m2": 0.438, "perfect_crystal's_ballistic_conductance_per_fOhm_m2": {"lower TiN": 1.32, "upper Mo": 1.15}, "percent_of_channels_reflected": {"lower TiN": 66.8, "upper Mo": 61.8}, "percent_that_must_reflect_for_want_of_a_channel_at_the_same_wavevector_of_this_cell": {"lower TiN": 16.0, "upper Mo": 3.0}, "change_in_the_resistance_on_every_other_k_point_percent": -0.8}, "PBEsol": {"specific_resistance_fOhm_m2": 1.43, "conductance_per_fOhm_m2": 0.4499, "perfect_crystal's_ballistic_conductance_per_fOhm_m2": {"lower TiN": 1.32, "upper Mo": 1.19}, "percent_of_channels_reflected": {"lower TiN": 65.9, "upper Mo": 62.3}, "percent_that_must_reflect_for_want_of_a_channel_at_the_same_wavevector_of_this_cell": {"lower TiN": 13.0, "upper Mo": 4.0}, "change_in_the_resistance_on_every_other_k_point_percent": -0.6}, "LAK": {"specific_resistance_fOhm_m2": 1.5, "conductance_per_fOhm_m2": 0.4289, "perfect_crystal's_ballistic_conductance_per_fOhm_m2": {"lower TiN": 1.32, "upper Mo": 1.11}, "percent_of_channels_reflected": {"lower TiN": 67.6, "upper Mo": 61.2}, "percent_that_must_reflect_for_want_of_a_channel_at_the_same_wavevector_of_this_cell": {"lower TiN": 19.0, "upper Mo": 3.0}, "change_in_the_resistance_on_every_other_k_point_percent": -0.9}}, "range_across_methods_as_percent_of_their_mean": 5.2, "what_it_adds_to_a_via_of_10_by_10_nm_in_r²SCAN_ohm": 14.7, "specific_resistance_if_the_join_scattered_every_electron_at_random_from_r²SCAN's_leads_fOhm_m2": 0.815}, "adhesion": {"lower TiN | upper Mo": {"work_of_adhesion_J_m2": {"r²SCAN": 5.09, "PBEsol": 5.27, "RPBE": 4.46}, "work_functions_of_the_parted_faces_in_r²SCAN_eV": {"lower half": 4.5, "upper half": 4.55}}}, "with_copper_for_comparison": {"Ti-terminated TiN(111) | Cu(111)": {"specific_resistance_fOhm_m2": {"r²SCAN": 1.45, "PBEsol": 1.51, "LAK": 1.43}, "work_of_adhesion_J_m2": {"r²SCAN": 3.71, "PBEsol": 3.91, "RPBE": 3.04}}, "Cu(111) | Mo(110)": {"specific_resistance_fOhm_m2": {"r²SCAN": 1.46, "PBEsol": 1.39, "LAK": 1.53}, "work_of_adhesion_J_m2": {"r²SCAN": 3.58, "PBEsol": 3.82, "RPBE": 2.85}}}, "bonds_and_charges_in_r²SCAN": {"lower TiN | upper Mo": {"spacing_of_the_two_first_layers_A": 2.34, "their_ranges_of_heights_A": [0.01, 0.08], "pairs_of_the_two_materials": {"N-Mo": {"shortest_A": 3.57}, "Ti-Mo": {"shortest_A": 2.7, "within_3.48_A": {"per_nm2": 42.9, "mean_A": 2.95}}}, "atoms_at_the_interface": {"lower TiN": {"Ti": {"atoms": 9, "mean_bader_charge_e": 1.4, "mean_hirshfeld_moment_muB": 0.04}}, "upper Mo": {"Mo": {"atoms": 10, "mean_bader_charge_e": -0.43, "mean_hirshfeld_moment_muB": -0.01}}}}, "the leads' deeper relaxed planes": {"lower TiN": {"N": {"atoms": 18, "mean_bader_charge_e": -1.84, "mean_hirshfeld_moment_muB": 0.01}, "Ti": {"atoms": 18, "mean_bader_charge_e": 1.83, "mean_hirshfeld_moment_muB": 0.05}}, "upper Mo": {"Mo": {"atoms": 20, "mean_bader_charge_e": 0.01, "mean_hirshfeld_moment_muB": 0.0}}}, "net_bader_charge_e_per_nm2": {"lower TiN": 6.1, "upper Mo": -6.1}}, "notes": ["r²SCAN found moments of up to 0.9 μB in the stack and 1.0 μB in the lower half, counting the slab's far faces.", "PBEsol found moments of up to 0.7 μB in the stack and 0.7 μB in the lower half, counting the slab's far faces.", "RPBE found moments of up to 0.8 μB in the stack and 0.8 μB in the lower half, counting the slab's far faces."], "structure": {"about": "The relaxed slab. Its first 36 atoms and its next 20 are perfect crystal, which the lower and the upper lead continue.", "cell_A": [[5.2042, 0.0, 0.0], [-2.4833, 13.4508, 0.0], [0.0, 0.0, 34.0]], "atoms_A": [["N", 2.646, 4.475, 10.162], ["N", 2.673, 7.465, 10.162], ["N", 2.699, 10.454, 10.162], ["N", 0.005, -0.008, 10.162], ["N", 0.031, 2.981, 10.162], ["N", 0.057, 5.97, 10.162], ["N", 0.084, 8.959, 10.162], ["N", 0.11, 11.948, 10.162], ["N", 2.62, 1.486, 10.162], ["Ti", 0.912, 4.474, 8.941], ["Ti", 0.939, 7.463, 8.941], ["Ti", 0.965, 10.452, 8.941], ["Ti", 3.475, -0.01, 8.941], ["Ti", 3.501, 2.98, 8.941], ["Ti", 3.528, 5.969, 8.941], ["Ti", -1.65, 8.958, 8.941], ["Ti", -1.624, 11.947, 8.941], ["Ti", 0.886, 1.485, 8.941], ["N", 1.794, 5.967, 7.721], ["N", 1.82, 8.956, 7.721], ["N", 1.847, 11.945, 7.721], ["N", 4.356, 1.484, 7.721], ["N", -0.822, 4.473, 7.721], ["N", -0.795, 7.462, 7.721], ["N", -0.769, 10.451, 7.721], ["N", 1.741, -0.011, 7.721], ["N", 1.767, 2.978, 7.721], ["Ti", 0.06, 5.966, 6.5], ["Ti", 0.086, 8.955, 6.5], ["Ti", 0.113, 11.944, 6.5], ["Ti", 2.622, 1.482, 6.5], ["Ti", 2.649, 4.471, 6.5], ["Ti", 2.675, 7.46, 6.5], ["Ti", 2.701, 10.45, 6.5], ["Ti", 0.007, -0.012, 6.5], ["Ti", 0.033, 2.977, 6.5], ["Mo", 3.429, 3.044, 25.253], ["Mo", 0.579, 4.389, 25.253], ["Mo", 2.932, 5.734, 25.253], ["Mo", 0.082, 7.079, 25.253], ["Mo", 2.436, 8.424, 25.253], ["Mo", -0.415, 9.769, 25.253], ["Mo", 1.939, 11.114, 25.253], ["Mo", -0.911, 12.459, 25.253], ["Mo", 3.926, 0.354, 25.253], ["Mo", 1.075, 1.699, 25.253], ["Mo", 2.004, 3.716, 27.484], ["Mo", -0.847, 5.062, 27.484], ["Mo", 1.507, 6.407, 27.484], ["Mo", -1.343, 7.752, 27.484], ["Mo", 1.011, 9.097, 27.484], ["Mo", -1.84, 10.442, 27.484], ["Mo", 0.514, 11.787, 27.484], ["Mo", -2.337, 13.132, 27.484], ["Mo", 2.501, 1.026, 27.484], ["Mo", -0.35, 2.371, 27.484], ["Ti", 3.563, 0.053, 16.239], ["Ti", 3.489, 2.998, 16.237], ["Ti", 3.427, 5.956, 16.237], ["Ti", 3.533, 8.995, 16.225], ["Ti", -1.527, 12.017, 16.235], ["Ti", 0.931, 1.529, 16.237], ["Ti", 0.844, 4.47, 16.239], ["Ti", 0.851, 7.468, 16.229], ["Ti", 1.023, 10.514, 16.225], ["N", 4.371, 1.502, 15.049], ["N", 4.338, 4.48, 15.046], ["N", -0.845, 7.459, 15.069], ["N", -0.738, 10.462, 15.084], ["N", 1.784, 0.011, 15.06], ["N", 1.75, 2.991, 15.043], ["N", 1.735, 5.969, 15.056], ["N", 1.805, 8.956, 15.079], ["N", 1.9, 11.966, 15.074], ["Ti", 2.619, 1.486, 13.834], ["Ti", 2.614, 4.473, 13.85], ["Ti", 2.651, 7.464, 13.86], ["Ti", 2.72, 10.454, 13.845], ["Ti", 0.02, -0.007, 13.834], ["Ti", 0.013, 2.978, 13.84], ["Ti", 0.023, 5.969, 13.859], ["Ti", 0.084, 8.959, 13.853], ["Ti", 0.135, 11.951, 13.837], ["N", 3.494, 2.991, 12.605], ["N", 3.508, 5.975, 12.607], ["N", -1.653, 8.959, 12.614], ["N", -1.611, 11.952, 12.613], ["N", 0.889, 1.496, 12.606], ["N", 0.896, 4.484, 12.605], ["N", 0.925, 7.465, 12.61], ["N", 0.973, 10.455, 12.616], ["N", 3.486, -0.001, 12.608], ["Ti", 1.769, 2.987, 11.393], ["Ti", 1.785, 5.977, 11.393], ["Ti", 1.818, 8.965, 11.401], ["Ti", 1.855, 11.951, 11.401], ["Ti", 4.362, 1.49, 11.396], ["Ti", -0.826, 4.483, 11.392], ["Ti", -0.803, 7.472, 11.396], ["Ti", -0.764, 10.457, 11.402], ["Ti", 1.749, -0.006, 11.399], ["Mo", 2.442, 1.028, 18.542], ["Mo", -0.34, 2.373, 18.534], ["Mo", 2.081, 3.722, 18.54], ["Mo", -0.728, 5.066, 18.563], ["Mo", 1.618, 6.402, 18.601], ["Mo", -1.292, 7.738, 18.612], ["Mo", 0.978, 9.088, 18.587], ["Mo", -1.932, 10.447, 18.58], ["Mo", 0.397, 11.799, 18.579], ["Mo", 2.763, 13.14, 18.562], ["Mo", 1.072, 1.704, 20.765], ["Mo", 3.436, 3.044, 20.764], ["Mo", 0.593, 4.384, 20.776], ["Mo", 2.951, 5.727, 20.792], ["Mo", 0.098, 7.079, 20.811], ["Mo", 2.442, 8.428, 20.83], ["Mo", -0.423, 9.771, 20.828], ["Mo", 1.92, 11.114, 20.806], ["Mo", -0.931, 12.461, 20.787], ["Mo", 3.912, 0.359, 20.774], ["Mo", -0.351, 2.37, 23.01], ["Mo", 2.009, 3.713, 23.012], ["Mo", -0.839, 5.056, 23.017], ["Mo", 1.512, 6.399, 23.024], ["Mo", -1.343, 7.745, 23.028], ["Mo", 1.009, 9.098, 23.029], ["Mo", -1.843, 10.45, 23.027], ["Mo", 0.508, 11.796, 23.023], ["Mo", -2.344, 13.138, 23.015], ["Mo", 2.495, 1.028, 23.01]]}, "run_times": ["r²SCAN relaxation of a bulk crystal, in our DFT code, 2 runs (1 to 2 atoms): 5 s each on 8 vCPUs (AMD EPYC).", "r²SCAN relaxation of the bulk crystals on their common plane lattice, in our DFT code (2 atoms): 76 s on 16 vCPUs (Intel Xeon 6975P-C).", "search for the stack's forms with the learned potentials PET-MAD-XS and PET-MAD, 2 runs (131 atoms): 655 to 699 s each on 16 vCPUs (AMD EPYC).", "r²SCAN relaxation of the stack, in our DFT code (131 atoms): 1,786 s on 16 vCPUs (Intel Xeon).", "r²SCAN single point, in our DFT code, 2 runs (81 to 131 atoms): 232 to 295 s each on one H100.", "r²SCAN relaxation of the stack, in our DFT code (131 atoms): 63 s on one H100.", "r²SCAN single point, in our DFT code, 2 runs (81 to 131 atoms): 3,682 to 12,125 s each on 32 vCPUs (AMD EPYC, Intel Xeon).", "r²SCAN relaxation of one of the parted halves, in our DFT code, 2 runs (50 to 81 atoms): 86 to 138 s each on 16 vCPUs (AMD EPYC, Intel Xeon).", "r²SCAN single point, in our DFT code, in which at least one calculation stopped for want of memory (81 atoms): 10,826 s on 16 vCPUs (Intel Xeon).", "r²SCAN relaxation of one of the parted halves, in our DFT code (81 atoms): 22 s on one H100.", "PBEsol relaxation of a bulk crystal, in our DFT code (2 atoms): 7 s on 16 vCPUs (AMD EPYC).", "PBEsol relaxation of a bulk crystal, in our DFT code (1 atoms): 5 s on 8 vCPUs (AMD EPYC).", "PBEsol single point, in our DFT code, 2 runs (81 to 131 atoms): 29 to 58 s each on one H100.", "RPBE relaxation of a bulk crystal, in our DFT code (2 atoms): 6 s on 16 vCPUs (Intel Xeon 6975P-C).", "RPBE relaxation of a bulk crystal, in our DFT code (1 atoms): 5 s on 8 vCPUs (AMD EPYC).", "RPBE single point, in our DFT code, 2 runs (81 to 131 atoms): 24 to 44 s each on one H100.", "r²SCAN single point, in our DFT code (50 atoms): 519 s on 16 vCPUs (AMD EPYC).", "PBEsol single point, in our DFT code (50 atoms): 621 s on 16 vCPUs (Intel Xeon).", "RPBE single point, in our DFT code (50 atoms): 962 s on 16 vCPUs (Intel Xeon).", "r²SCAN transmission in our DFT code (253 atoms): 137 s on one H100.", "PBEsol transmission in our DFT code (253 atoms): 121 s on one H100.", "LAK transmission in our DFT code (253 atoms): 149 s on one H100."]}